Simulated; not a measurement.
{"formula": "Li2GeO3", "space_group": "Cmc2_1", "property": "point defect", "of": {"defect": "C on O's site", "site": ["O", "4a", 0, 0.3655, 0.8621]}, "method": {"name": "HSE06 supercell at one k-point, with the atoms held where r²SCAN left them after a search in PBEsol, and corrected for its size", "program": "VASP 6.6.1, with our DFT code for the band gap and the permittivities, and pydefect 0.10.1 for the correction"}, "notes": ["The remaining notes are on the crystal's structure and ground state.", "The gap in r²SCAN is typically 20 to 30% too narrow, by our tests."], "caution": "Some of these results are doubtful; see the notes after them.", "values": {"host_band_gap_eV": 5.67, "stable_charges": [4, 2, 0, -1, -2], "further_charges_may_be_stable": true, "transition_levels": [{"charges": "+4/+2", "above_valence_band_eV": 2.14, "below_conduction_band_eV": 3.53}, {"charges": "+2/0", "above_valence_band_eV": 2.28, "below_conduction_band_eV": 3.39}, {"charges": "0/-1", "above_valence_band_eV": 3.0, "below_conduction_band_eV": 2.67}, {"charges": "-1/-2", "above_valence_band_eV": 4.92, "below_conduction_band_eV": 0.75}]}, "structure": {"cell": {"a": 9.583, "b": 5.449, "c": 4.852}, "sites": [["Li", "8b", 0.1755, 0.158, 0], ["Ge", "4a", 0, 0.3209, 0.4912], ["O", "4a", 0, 0.3655, 0.8621], ["O", "8b", 0.1532, 0.1813, 0.3974]], "relaxed_in": "r²SCAN", "starting_structure": "a measured one from the Crystallography Open Database"}, "ground_state": {"method": "r²SCAN", "program": "our DFT code", "energy_above_hull_meV_per_atom": 5, "magnetic_order": "none"}, "notes_on_the_results": {"notes": ["Charges from +4 to −2 were calculated, in a supercell of 72 atoms whose images lie 9.6 Å apart. There, at one mean-value k-point, away from Γ, VASP relaxed 26 defect structures with PBEsol, and then, with r²SCAN, the best at each charge that the defect held. A relaxation stops, often at its first step in the second functional, once it is predicted to gain under 4 meV more in the first or 8 meV in the second, and that gain is counted. One that runs out of steps may have up to 50 meV left. The size correction (after Kumagai and Oba) uses a static permittivity of 5.8 to 7.5 by axis. Of two sites it is on the one that is lowest at a charge of −2, by 2.54 eV in PBEsol. Its other charges were started only there, and on another site its levels may differ.", "VASP then ran HSE06 on seven of the defect's structures and on the perfect cell, with the atoms held. Those are the states that were stable in r²SCAN or might become so, and the hybrid hasn't tested any other charge. The valence-band top is the perfect cell's highest level, moved by r²SCAN's step from its k-point to the true top, and the gap of 5.7 eV is HSE06's by our DFT code.", "As the Fermi level rises through the gap, the defect's charge goes from +4 to +2, then 0, then −1, then −2. (+4/+2) lies 2.14 eV above the valence-band top and 3.53 eV below the conduction-band bottom. It takes more than one electron at once (negative U), and there the charge +3 lies 0.16 eV higher. (+2/0) lies 2.28 eV above the valence-band top and 3.39 eV below the conduction-band bottom. It takes more than one electron at once (negative U), and there the charge +1 lies 1.72 eV higher. (0/−1) lies 3.00 eV above the valence-band top and 2.67 eV below the conduction-band bottom. (−1/−2) lies 4.92 eV above the valence-band top and 0.75 eV below the conduction-band bottom.", "Counting from the valence-band top, the study from r²SCAN's energies, in the same gap, has (+4/0) at 2.03 eV; (0/−1) at 3.02 eV; (−1/−2) at 4.97 eV.", "At a charge of −2, it has 3 Ge at 1.86 to 2.22 Å and 2 Li at 2.11 Å, where O had 2 Ge at 1.82 Å and 2 Li at 2.13 Å, and lies 0.3 Å off the site. At a charge of −1, with one unpaired electron and 72% of the atoms' spin on one C, it has 2 Ge at 1.90 Å and 2 Li at 2.15 Å, where O had 2 Ge at 1.82 Å and 2 Li at 2.13 Å. At a charge of 0, with two unpaired electrons and 72% of the atoms' spin on one C, it has 2 Ge at 1.92 Å and 2 Li at 2.31 Å, where O had 2 Ge at 1.82 Å and 2 Li at 2.13 Å. At a charge of +2, it has 3 O at 1.26 to 1.35 Å and 1 Li at 2.22 Å, where O had 2 Ge at 1.82 Å and 2 Li at 2.13 Å (of which 1 Li is now 3.12 Å away and 2 Ge are now 3.88 to 4.53 Å away), and lies 2.4 Å off the site, and one O atom has moved 2.5 Å towards the defect's site. At a charge of +4, it has 3 O at 1.24 to 1.38 Å and 1 Li at 2.12 Å, where O had 2 Ge at 1.82 Å and 2 Li at 2.13 Å (of which 1 Li is now 2.92 Å away and 2 Ge are now 3.96 to 4.25 Å away), and lies 2.1 Å off the site, and one O atom has moved 2.6 Å towards the defect's site.", "At a charge of +4, HSE06 leaves a force of 1.0 eV/Å, net of any in the perfect cell, on an atom, so that state might gain up to some tenths of an eV by relaxing.", "At a charge of 0 at least one starting structure didn't settle, or rearranged the whole cell, and is left out.", "No charge more positive than +4 was calculated, though it may reach one, so a level may be missing. Each charge's spin was chosen at a k-point that splits degenerate levels, and in PBEsol unless another came close there, so a higher one may be the true one. At a charge of +2 and +4 it has moved so far that it is really an interstitial beside a vacancy. Only the nearest neighbours are listed, so longer bonds may be left out.", "HSE06 often makes so wide a gap too narrow, by a few tenths of an eV or, in the widest, by over 2 eV, so levels may lie further from one edge or both than is given, and one just inside the true gap may be missed.", "The remaining notes are on the crystal's structure and ground state.", "The crystal lies 5 meV per atom above another structure of this formula, one built by analogy with a form of Li₂SnO₃, in space group C2/c."], "on_the_method": {"known_error": "Only two deep acceptors' levels were checked, which were 0.06 and 0.13 eV deeper than measured."}}, "run_times": {"this_property": ["Our DFT code, r²SCAN single point (12 atoms, 96 k-points): 5 s on 4 vCPUs (Intel Xeon 6975P-C).", "Our DFT code, HSE06 single point with band energies (12 atoms, 48 k-points, bands at 3 k-points): 31 s on 16 vCPUs (AMD EPYC).", "Our DFT code, r²SCAN single point with band energies (12 atoms, 162 k-points, bands at 4 k-points): 13 s on 4 vCPUs (AMD EPYC).", "Our DFT code, r²SCAN DFPT Γ-point phonons, permittivity and Born charges with their ground state (12 atoms, 96 k-points, further k-points of its own for the field's response): 35 s on 4 vCPUs (AMD EPYC 9R45).", "pydefect, finite-size charge corrections, 35 runs: 2 to 5 s each on 4 vCPUs, summing to 1.7 min.", "Its runs, timed or not, include those on the perfect crystal, and the semilocal search for the defect's structures."]}}